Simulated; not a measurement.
{"series": "X–H → bare X + H in a nearby bond (X is the site's own atom), at the dangling bond that H106 leaves in a stack of SiO₂ on relaxed Si₀.₇₅Ge₀.₂₅(001), and in stacks of the same bonding, by the channel's share of Ge", "what_changes": "the channel's share of Ge", "about": "These values are gathered from the members' own records, and the series may have further members that aren't given here. A pair of members is compared in the methods that have both. The methods disagree on it if two put it in opposite orders, each by more than any stated margin, and it's otherwise too close to tell if one is within that margin. Signs are counted likewise. A percentage is null where the mean size is within the margin. Agreement between methods doesn't show that they're right.", "quantities": [{"quantity": "the barrier from the start, in eV", "methods_and_checks": [{"for": ["25%: a dangling bond on Ge, backed by two Si and one Ge, with Si₀.₇₅Ge₀.₂₅"], "about": "Plane-wave PAW DFT, with waves that fade out about a cutoff of 510 eV and end at 561, the one k-point (¼, ¼, ¼) and 0.01 eV of Gaussian smearing. A learned potential proposed each route, and r²SCAN and HSE06 each relaxed its ends and its elastic band, unless a member's note says otherwise. The other hybrids are single points on HSE06's path, and the other functionals on r²SCAN's. Each member has its own lowest route, so the partner atoms can differ, as well as what the series changes. A route has a start and an end. Each is this route's own local minimum, with the reactants or the products side by side, and their lowest form can lie well under it. Against 10 measured activation energies of H₂'s reaction with dangling bonds and of the H's loss, with zero-point terms, HSE06 was 0.35 eV off on average (16% of their size). That missed our marks, but beat predicting no change between like cases. The others' mean misses were: HISS 0.36 eV (17%), r²SCAN 0.39 eV (18%). At the Si and Ge of a channel, its barriers counted from H₂ in the gas were on average 0.33 eV too low (21%), and its energies to free an H atom 0.48 eV too high (18%). Some of the measured barriers count from H₂ dissolved in the oxide, which could move that first error by 0.1 eV (6%) either way. Those are all in Si, SiGe, SiC or SiO₂, and no other material's, passivant's or step's energy was checked. On SiO₂ on relaxed Si₀.₇₅Ge₀.₂₅(001): The alloy's order has two planes of pure Si and two of half Ge in turn, which a trend with depth will follow."}, {"for": ["50%: a dangling bond on Ge, backed by two Si and one Ge, with Si₀.₅Ge₀.₅"], "about": "Plane-wave PAW DFT, with waves that fade out about a cutoff of 510 eV and end at 561, the one k-point (¼, ¼, ¼) and 0.01 eV of Gaussian smearing. A learned potential proposed each route, and r²SCAN and HSE06 each relaxed its ends and its elastic band, unless a member's note says otherwise. The other hybrids are single points on HSE06's path, and the other functionals on r²SCAN's. Each member has its own lowest route, so the partner atoms can differ, as well as what the series changes. A route has a start and an end. Each is this route's own local minimum, with the reactants or the products side by side, and their lowest form can lie well under it. Against 10 measured activation energies of H₂'s reaction with dangling bonds and of the H's loss, with zero-point terms, HSE06 was 0.35 eV off on average (16% of their size). That missed our marks, but beat predicting no change between like cases. The others' mean misses were: HISS 0.36 eV (17%), r²SCAN 0.39 eV (18%). At the Si and Ge of a channel, its barriers counted from H₂ in the gas were on average 0.33 eV too low (21%), and its energies to free an H atom 0.48 eV too high (18%). Some of the measured barriers count from H₂ dissolved in the oxide, which could move that first error by 0.1 eV (6%) either way. Those are all in Si, SiGe, SiC or SiO₂, and no other material's, passivant's or step's energy was checked."}, {"for": ["75%: a dangling bond on Ge, backed by two Si and one Ge, with Si₀.₂₅Ge₀.₇₅"], "about": "Plane-wave PAW DFT, with waves that fade out about a cutoff of 510 eV and end at 561, the one k-point (¼, ¼, ¼) and 0.01 eV of Gaussian smearing. A learned potential proposed each route, and r²SCAN and HSE06 each relaxed its ends and its elastic band, unless a member's note says otherwise. The other hybrids are single points on HSE06's path, and the other functionals on r²SCAN's. Each member has its own lowest route, so the partner atoms can differ, as well as what the series changes. A route has a start and an end. Each is this route's own local minimum, with the reactants or the products side by side, and their lowest form can lie well under it. Against 10 measured activation energies of H₂'s reaction with dangling bonds and of the H's loss, with zero-point terms, HSE06 was 0.35 eV off on average (16% of their size). That missed our marks, but beat predicting no change between like cases. The others' mean misses were: HISS 0.36 eV (17%), r²SCAN 0.39 eV (18%). At the Si and Ge of a channel, its barriers counted from H₂ in the gas were on average 0.33 eV too low (21%), and its energies to free an H atom 0.48 eV too high (18%). Some of the measured barriers count from H₂ dissolved in the oxide, which could move that first error by 0.1 eV (6%) either way. Those are all in Si, SiGe, SiC or SiO₂, and no other material's, passivant's or step's energy was checked. On SiO₂ on relaxed Si₀.₂₅Ge₀.₇₅(001): The alloy's order has two planes of pure Ge and two of half Ge in turn, which a trend with depth will follow."}], "members": [{"member": "25%: a dangling bond on Ge, backed by two Si and one Ge, with Si₀.₇₅Ge₀.₂₅", "note": "In HSE06 the path passes a well of at least 0.46 eV, so it is more than one step, and only one of its tops was climbed. In r²SCAN another route's end, with the products placed otherwise, lies 0.26 eV under this one's, so the barrier from there is that much higher.", "HSE06": 2.19, "HISS": 2.46, "r²SCAN": 2.12, "RPBE": 1.89}, {"member": "50%: a dangling bond on Ge, backed by two Si and one Ge, with Si₀.₅Ge₀.₅", "note": "In r²SCAN another route's end, with the products placed otherwise, lies 0.24 eV under this one's, so the barrier from there is that much higher.", "HSE06": 2.19, "HISS": 2.47, "r²SCAN": 2.11, "RPBE": 1.87}, {"member": "75%: a dangling bond on Ge, backed by two Si and one Ge, with Si₀.₂₅Ge₀.₇₅", "note": "In r²SCAN another route's end, with the products placed otherwise, lies 0.17 eV under this one's, so the barrier from there is that much higher.", "HSE06": 2.2, "HISS": 2.48, "r²SCAN": 2.12, "RPBE": 1.88}], "agreement": {"margin": 0.05, "all methods": {"on_each_member's_sign": {"agree": 3, "disagree": 0}, "on_each_pair's_order": {"agree": 0, "disagree": 0, "too_close_to_tell": 3}}, "HISS against HSE06": {"on_each_member's_sign": {"agree": 3, "disagree": 0}, "on_each_pair's_order": {"agree": 0, "disagree": 0, "too_close_to_tell": 3}, "mean_difference": 0.277, "mean_absolute_difference_as_percent_of_the_mean_size": 12.6, "mean_absolute_difference_in_changes_between_members_as_percent_of_their_mean_size": null}, "r²SCAN against HSE06": {"on_each_member's_sign": {"agree": 3, "disagree": 0}, "on_each_pair's_order": {"agree": 0, "disagree": 0, "too_close_to_tell": 3}, "mean_difference": -0.0767, "mean_absolute_difference_as_percent_of_the_mean_size": 3.5, "mean_absolute_difference_in_changes_between_members_as_percent_of_their_mean_size": null}, "RPBE against HSE06": {"on_each_member's_sign": {"agree": 3, "disagree": 0}, "on_each_pair's_order": {"agree": 0, "disagree": 0, "too_close_to_tell": 3}, "mean_difference": -0.313, "mean_absolute_difference_as_percent_of_the_mean_size": 14.3, "mean_absolute_difference_in_changes_between_members_as_percent_of_their_mean_size": null}}}, {"quantity": "the reverse barrier, in eV", "methods_and_checks": [{"for": ["25%: a dangling bond on Ge, backed by two Si and one Ge, with Si₀.₇₅Ge₀.₂₅"], "about": "Plane-wave PAW DFT, with waves that fade out about a cutoff of 510 eV and end at 561, the one k-point (¼, ¼, ¼) and 0.01 eV of Gaussian smearing. A learned potential proposed each route, and r²SCAN and HSE06 each relaxed its ends and its elastic band, unless a member's note says otherwise. The other hybrids are single points on HSE06's path, and the other functionals on r²SCAN's. Each member has its own lowest route, so the partner atoms can differ, as well as what the series changes. A route has a start and an end. Each is this route's own local minimum, with the reactants or the products side by side, and their lowest form can lie well under it. Against 10 measured activation energies of H₂'s reaction with dangling bonds and of the H's loss, with zero-point terms, HSE06 was 0.35 eV off on average (16% of their size). That missed our marks, but beat predicting no change between like cases. The others' mean misses were: HISS 0.36 eV (17%), r²SCAN 0.39 eV (18%). At the Si and Ge of a channel, its barriers counted from H₂ in the gas were on average 0.33 eV too low (21%), and its energies to free an H atom 0.48 eV too high (18%). Some of the measured barriers count from H₂ dissolved in the oxide, which could move that first error by 0.1 eV (6%) either way. Those are all in Si, SiGe, SiC or SiO₂, and no other material's, passivant's or step's energy was checked. On SiO₂ on relaxed Si₀.₇₅Ge₀.₂₅(001): The alloy's order has two planes of pure Si and two of half Ge in turn, which a trend with depth will follow."}, {"for": ["50%: a dangling bond on Ge, backed by two Si and one Ge, with Si₀.₅Ge₀.₅"], "about": "Plane-wave PAW DFT, with waves that fade out about a cutoff of 510 eV and end at 561, the one k-point (¼, ¼, ¼) and 0.01 eV of Gaussian smearing. A learned potential proposed each route, and r²SCAN and HSE06 each relaxed its ends and its elastic band, unless a member's note says otherwise. The other hybrids are single points on HSE06's path, and the other functionals on r²SCAN's. Each member has its own lowest route, so the partner atoms can differ, as well as what the series changes. A route has a start and an end. Each is this route's own local minimum, with the reactants or the products side by side, and their lowest form can lie well under it. Against 10 measured activation energies of H₂'s reaction with dangling bonds and of the H's loss, with zero-point terms, HSE06 was 0.35 eV off on average (16% of their size). That missed our marks, but beat predicting no change between like cases. The others' mean misses were: HISS 0.36 eV (17%), r²SCAN 0.39 eV (18%). At the Si and Ge of a channel, its barriers counted from H₂ in the gas were on average 0.33 eV too low (21%), and its energies to free an H atom 0.48 eV too high (18%). Some of the measured barriers count from H₂ dissolved in the oxide, which could move that first error by 0.1 eV (6%) either way. Those are all in Si, SiGe, SiC or SiO₂, and no other material's, passivant's or step's energy was checked."}, {"for": ["75%: a dangling bond on Ge, backed by two Si and one Ge, with Si₀.₂₅Ge₀.₇₅"], "about": "Plane-wave PAW DFT, with waves that fade out about a cutoff of 510 eV and end at 561, the one k-point (¼, ¼, ¼) and 0.01 eV of Gaussian smearing. A learned potential proposed each route, and r²SCAN and HSE06 each relaxed its ends and its elastic band, unless a member's note says otherwise. The other hybrids are single points on HSE06's path, and the other functionals on r²SCAN's. Each member has its own lowest route, so the partner atoms can differ, as well as what the series changes. A route has a start and an end. Each is this route's own local minimum, with the reactants or the products side by side, and their lowest form can lie well under it. Against 10 measured activation energies of H₂'s reaction with dangling bonds and of the H's loss, with zero-point terms, HSE06 was 0.35 eV off on average (16% of their size). That missed our marks, but beat predicting no change between like cases. The others' mean misses were: HISS 0.36 eV (17%), r²SCAN 0.39 eV (18%). At the Si and Ge of a channel, its barriers counted from H₂ in the gas were on average 0.33 eV too low (21%), and its energies to free an H atom 0.48 eV too high (18%). Some of the measured barriers count from H₂ dissolved in the oxide, which could move that first error by 0.1 eV (6%) either way. Those are all in Si, SiGe, SiC or SiO₂, and no other material's, passivant's or step's energy was checked. On SiO₂ on relaxed Si₀.₂₅Ge₀.₇₅(001): The alloy's order has two planes of pure Ge and two of half Ge in turn, which a trend with depth will follow."}], "members": [{"member": "25%: a dangling bond on Ge, backed by two Si and one Ge, with Si₀.₇₅Ge₀.₂₅", "note": "In HSE06 the path passes a well of at least 0.46 eV, so it is more than one step, and only one of its tops was climbed. In r²SCAN another route's end, with the products placed otherwise, lies 0.26 eV under this one's, so the barrier from there is that much higher.", "HSE06": 0.27, "HISS": 0.33, "r²SCAN": 0.24, "RPBE": 0.19}, {"member": "50%: a dangling bond on Ge, backed by two Si and one Ge, with Si₀.₅Ge₀.₅", "note": "In r²SCAN another route's end, with the products placed otherwise, lies 0.24 eV under this one's, so the barrier from there is that much higher.", "HSE06": 0.32, "HISS": 0.39, "r²SCAN": 0.3, "RPBE": 0.24}, {"member": "75%: a dangling bond on Ge, backed by two Si and one Ge, with Si₀.₂₅Ge₀.₇₅", "note": "In r²SCAN another route's end, with the products placed otherwise, lies 0.17 eV under this one's, so the barrier from there is that much higher.", "HSE06": 0.36, "HISS": 0.44, "r²SCAN": 0.34, "RPBE": 0.28}], "agreement": {"margin": 0.05, "all methods": {"on_each_member's_sign": {"agree": 3, "disagree": 0}, "on_each_pair's_order": {"agree": 1, "disagree": 0, "too_close_to_tell": 2}}, "HISS against HSE06": {"on_each_member's_sign": {"agree": 3, "disagree": 0}, "on_each_pair's_order": {"agree": 1, "disagree": 0, "too_close_to_tell": 2}, "mean_difference": 0.07, "mean_absolute_difference_as_percent_of_the_mean_size": 22.1, "mean_absolute_difference_in_changes_between_members_as_percent_of_their_mean_size": 22.2}, "r²SCAN against HSE06": {"on_each_member's_sign": {"agree": 3, "disagree": 0}, "on_each_pair's_order": {"agree": 1, "disagree": 0, "too_close_to_tell": 2}, "mean_difference": -0.0233, "mean_absolute_difference_as_percent_of_the_mean_size": 7.4, "mean_absolute_difference_in_changes_between_members_as_percent_of_their_mean_size": 11.1}, "RPBE against HSE06": {"on_each_member's_sign": {"agree": 3, "disagree": 0}, "on_each_pair's_order": {"agree": 1, "disagree": 0, "too_close_to_tell": 2}, "mean_difference": -0.08, "mean_absolute_difference_as_percent_of_the_mean_size": 25.3, "mean_absolute_difference_in_changes_between_members_as_percent_of_their_mean_size": 0.0}}}, {"quantity": "the reaction energy, in eV", "methods_and_checks": [{"for": ["25%: a dangling bond on Ge, backed by two Si and one Ge, with Si₀.₇₅Ge₀.₂₅"], "about": "Plane-wave PAW DFT, with waves that fade out about a cutoff of 510 eV and end at 561, the one k-point (¼, ¼, ¼) and 0.01 eV of Gaussian smearing. A learned potential proposed each route, and r²SCAN and HSE06 each relaxed its ends and its elastic band, unless a member's note says otherwise. The other hybrids are single points on HSE06's path, and the other functionals on r²SCAN's. Each member has its own lowest route, so the partner atoms can differ, as well as what the series changes. A route has a start and an end. Each is this route's own local minimum, with the reactants or the products side by side, and their lowest form can lie well under it. Against 10 measured activation energies of H₂'s reaction with dangling bonds and of the H's loss, with zero-point terms, HSE06 was 0.35 eV off on average (16% of their size). That missed our marks, but beat predicting no change between like cases. The others' mean misses were: HISS 0.36 eV (17%), r²SCAN 0.39 eV (18%). At the Si and Ge of a channel, its barriers counted from H₂ in the gas were on average 0.33 eV too low (21%), and its energies to free an H atom 0.48 eV too high (18%). Some of the measured barriers count from H₂ dissolved in the oxide, which could move that first error by 0.1 eV (6%) either way. Those are all in Si, SiGe, SiC or SiO₂, and no other material's, passivant's or step's energy was checked. On SiO₂ on relaxed Si₀.₇₅Ge₀.₂₅(001): The alloy's order has two planes of pure Si and two of half Ge in turn, which a trend with depth will follow."}, {"for": ["50%: a dangling bond on Ge, backed by two Si and one Ge, with Si₀.₅Ge₀.₅"], "about": "Plane-wave PAW DFT, with waves that fade out about a cutoff of 510 eV and end at 561, the one k-point (¼, ¼, ¼) and 0.01 eV of Gaussian smearing. A learned potential proposed each route, and r²SCAN and HSE06 each relaxed its ends and its elastic band, unless a member's note says otherwise. The other hybrids are single points on HSE06's path, and the other functionals on r²SCAN's. Each member has its own lowest route, so the partner atoms can differ, as well as what the series changes. A route has a start and an end. Each is this route's own local minimum, with the reactants or the products side by side, and their lowest form can lie well under it. Against 10 measured activation energies of H₂'s reaction with dangling bonds and of the H's loss, with zero-point terms, HSE06 was 0.35 eV off on average (16% of their size). That missed our marks, but beat predicting no change between like cases. The others' mean misses were: HISS 0.36 eV (17%), r²SCAN 0.39 eV (18%). At the Si and Ge of a channel, its barriers counted from H₂ in the gas were on average 0.33 eV too low (21%), and its energies to free an H atom 0.48 eV too high (18%). Some of the measured barriers count from H₂ dissolved in the oxide, which could move that first error by 0.1 eV (6%) either way. Those are all in Si, SiGe, SiC or SiO₂, and no other material's, passivant's or step's energy was checked."}, {"for": ["75%: a dangling bond on Ge, backed by two Si and one Ge, with Si₀.₂₅Ge₀.₇₅"], "about": "Plane-wave PAW DFT, with waves that fade out about a cutoff of 510 eV and end at 561, the one k-point (¼, ¼, ¼) and 0.01 eV of Gaussian smearing. A learned potential proposed each route, and r²SCAN and HSE06 each relaxed its ends and its elastic band, unless a member's note says otherwise. The other hybrids are single points on HSE06's path, and the other functionals on r²SCAN's. Each member has its own lowest route, so the partner atoms can differ, as well as what the series changes. A route has a start and an end. Each is this route's own local minimum, with the reactants or the products side by side, and their lowest form can lie well under it. Against 10 measured activation energies of H₂'s reaction with dangling bonds and of the H's loss, with zero-point terms, HSE06 was 0.35 eV off on average (16% of their size). That missed our marks, but beat predicting no change between like cases. The others' mean misses were: HISS 0.36 eV (17%), r²SCAN 0.39 eV (18%). At the Si and Ge of a channel, its barriers counted from H₂ in the gas were on average 0.33 eV too low (21%), and its energies to free an H atom 0.48 eV too high (18%). Some of the measured barriers count from H₂ dissolved in the oxide, which could move that first error by 0.1 eV (6%) either way. Those are all in Si, SiGe, SiC or SiO₂, and no other material's, passivant's or step's energy was checked. On SiO₂ on relaxed Si₀.₂₅Ge₀.₇₅(001): The alloy's order has two planes of pure Ge and two of half Ge in turn, which a trend with depth will follow."}], "members": [{"member": "25%: a dangling bond on Ge, backed by two Si and one Ge, with Si₀.₇₅Ge₀.₂₅", "note": "In HSE06 the path passes a well of at least 0.46 eV, so it is more than one step, and only one of its tops was climbed. In r²SCAN another route's end, with the products placed otherwise, lies 0.26 eV under this one's, so the barrier from there is that much higher.", "HSE06": 1.93, "HISS": 2.13, "r²SCAN": 1.87, "RPBE": 1.7}, {"member": "50%: a dangling bond on Ge, backed by two Si and one Ge, with Si₀.₅Ge₀.₅", "note": "In r²SCAN another route's end, with the products placed otherwise, lies 0.24 eV under this one's, so the barrier from there is that much higher.", "HSE06": 1.87, "HISS": 2.07, "r²SCAN": 1.81, "RPBE": 1.63}, {"member": "75%: a dangling bond on Ge, backed by two Si and one Ge, with Si₀.₂₅Ge₀.₇₅", "note": "In r²SCAN another route's end, with the products placed otherwise, lies 0.17 eV under this one's, so the barrier from there is that much higher.", "HSE06": 1.84, "HISS": 2.04, "r²SCAN": 1.78, "RPBE": 1.6}], "agreement": {"margin": 0.05, "all methods": {"on_each_member's_sign": {"agree": 3, "disagree": 0}, "on_each_pair's_order": {"agree": 2, "disagree": 0, "too_close_to_tell": 1}}, "HISS against HSE06": {"on_each_member's_sign": {"agree": 3, "disagree": 0}, "on_each_pair's_order": {"agree": 2, "disagree": 0, "too_close_to_tell": 1}, "mean_difference": 0.2, "mean_absolute_difference_as_percent_of_the_mean_size": 10.6, "mean_absolute_difference_in_changes_between_members_as_percent_of_their_mean_size": 0.0}, "r²SCAN against HSE06": {"on_each_member's_sign": {"agree": 3, "disagree": 0}, "on_each_pair's_order": {"agree": 2, "disagree": 0, "too_close_to_tell": 1}, "mean_difference": -0.06, "mean_absolute_difference_as_percent_of_the_mean_size": 3.2, "mean_absolute_difference_in_changes_between_members_as_percent_of_their_mean_size": 0.0}, "RPBE against HSE06": {"on_each_member's_sign": {"agree": 3, "disagree": 0}, "on_each_pair's_order": {"agree": 2, "disagree": 0, "too_close_to_tell": 1}, "mean_difference": -0.237, "mean_absolute_difference_as_percent_of_the_mean_size": 12.6, "mean_absolute_difference_in_changes_between_members_as_percent_of_their_mean_size": 11.1}}}, {"quantity": "the top's height over the separated reactants, with the site neutral, any molecule in the gas and any carrier at the band edge of the material that each member names, in eV", "methods_and_checks": [{"for": ["25%: a dangling bond on Ge, backed by two Si and one Ge, with Si₀.₇₅Ge₀.₂₅"], "about": "Plane-wave PAW DFT, with waves that fade out about a cutoff of 510 eV and end at 561, the one k-point (¼, ¼, ¼) and 0.01 eV of Gaussian smearing. A learned potential proposed each route, and r²SCAN and HSE06 each relaxed its ends and its elastic band, unless a member's note says otherwise. The other hybrids are single points on HSE06's path, and the other functionals on r²SCAN's. Each member has its own lowest route, so the partner atoms can differ, as well as what the series changes. A route has a start and an end. Each is this route's own local minimum, with the reactants or the products side by side, and their lowest form can lie well under it. Against 10 measured activation energies of H₂'s reaction with dangling bonds and of the H's loss, with zero-point terms, HSE06 was 0.35 eV off on average (16% of their size). That missed our marks, but beat predicting no change between like cases. The others' mean misses were: HISS 0.36 eV (17%), r²SCAN 0.39 eV (18%). At the Si and Ge of a channel, its barriers counted from H₂ in the gas were on average 0.33 eV too low (21%), and its energies to free an H atom 0.48 eV too high (18%). Some of the measured barriers count from H₂ dissolved in the oxide, which could move that first error by 0.1 eV (6%) either way. Those are all in Si, SiGe, SiC or SiO₂, and no other material's, passivant's or step's energy was checked. On SiO₂ on relaxed Si₀.₇₅Ge₀.₂₅(001): The alloy's order has two planes of pure Si and two of half Ge in turn, which a trend with depth will follow."}, {"for": ["50%: a dangling bond on Ge, backed by two Si and one Ge, with Si₀.₅Ge₀.₅"], "about": "Plane-wave PAW DFT, with waves that fade out about a cutoff of 510 eV and end at 561, the one k-point (¼, ¼, ¼) and 0.01 eV of Gaussian smearing. A learned potential proposed each route, and r²SCAN and HSE06 each relaxed its ends and its elastic band, unless a member's note says otherwise. The other hybrids are single points on HSE06's path, and the other functionals on r²SCAN's. Each member has its own lowest route, so the partner atoms can differ, as well as what the series changes. A route has a start and an end. Each is this route's own local minimum, with the reactants or the products side by side, and their lowest form can lie well under it. Against 10 measured activation energies of H₂'s reaction with dangling bonds and of the H's loss, with zero-point terms, HSE06 was 0.35 eV off on average (16% of their size). That missed our marks, but beat predicting no change between like cases. The others' mean misses were: HISS 0.36 eV (17%), r²SCAN 0.39 eV (18%). At the Si and Ge of a channel, its barriers counted from H₂ in the gas were on average 0.33 eV too low (21%), and its energies to free an H atom 0.48 eV too high (18%). Some of the measured barriers count from H₂ dissolved in the oxide, which could move that first error by 0.1 eV (6%) either way. Those are all in Si, SiGe, SiC or SiO₂, and no other material's, passivant's or step's energy was checked."}, {"for": ["75%: a dangling bond on Ge, backed by two Si and one Ge, with Si₀.₂₅Ge₀.₇₅"], "about": "Plane-wave PAW DFT, with waves that fade out about a cutoff of 510 eV and end at 561, the one k-point (¼, ¼, ¼) and 0.01 eV of Gaussian smearing. A learned potential proposed each route, and r²SCAN and HSE06 each relaxed its ends and its elastic band, unless a member's note says otherwise. The other hybrids are single points on HSE06's path, and the other functionals on r²SCAN's. Each member has its own lowest route, so the partner atoms can differ, as well as what the series changes. A route has a start and an end. Each is this route's own local minimum, with the reactants or the products side by side, and their lowest form can lie well under it. Against 10 measured activation energies of H₂'s reaction with dangling bonds and of the H's loss, with zero-point terms, HSE06 was 0.35 eV off on average (16% of their size). That missed our marks, but beat predicting no change between like cases. The others' mean misses were: HISS 0.36 eV (17%), r²SCAN 0.39 eV (18%). At the Si and Ge of a channel, its barriers counted from H₂ in the gas were on average 0.33 eV too low (21%), and its energies to free an H atom 0.48 eV too high (18%). Some of the measured barriers count from H₂ dissolved in the oxide, which could move that first error by 0.1 eV (6%) either way. Those are all in Si, SiGe, SiC or SiO₂, and no other material's, passivant's or step's energy was checked. On SiO₂ on relaxed Si₀.₂₅Ge₀.₇₅(001): The alloy's order has two planes of pure Ge and two of half Ge in turn, which a trend with depth will follow."}], "members": [{"member": "25%: a dangling bond on Ge, backed by two Si and one Ge, with Si₀.₇₅Ge₀.₂₅", "note": "In HSE06 the path passes a well of at least 0.46 eV, so it is more than one step, and only one of its tops was climbed. In r²SCAN another route's end, with the products placed otherwise, lies 0.26 eV under this one's, so the barrier from there is that much higher.", "HSE06": 2.19, "HISS": 2.46, "r²SCAN": 2.12, "RPBE": 1.89}, {"member": "50%: a dangling bond on Ge, backed by two Si and one Ge, with Si₀.₅Ge₀.₅", "note": "In r²SCAN another route's end, with the products placed otherwise, lies 0.24 eV under this one's, so the barrier from there is that much higher.", "HSE06": 2.19, "HISS": 2.46, "r²SCAN": 2.11, "RPBE": 1.86}, {"member": "75%: a dangling bond on Ge, backed by two Si and one Ge, with Si₀.₂₅Ge₀.₇₅", "note": "In r²SCAN another route's end, with the products placed otherwise, lies 0.17 eV under this one's, so the barrier from there is that much higher.", "HSE06": 2.21, "HISS": 2.48, "r²SCAN": 2.12, "RPBE": 1.88}], "agreement": {"margin": 0.05, "all methods": {"on_each_member's_sign": {"agree": 3, "disagree": 0}, "on_each_pair's_order": {"agree": 0, "disagree": 0, "too_close_to_tell": 3}}, "HISS against HSE06": {"on_each_member's_sign": {"agree": 3, "disagree": 0}, "on_each_pair's_order": {"agree": 0, "disagree": 0, "too_close_to_tell": 3}, "mean_difference": 0.27, "mean_absolute_difference_as_percent_of_the_mean_size": 12.3, "mean_absolute_difference_in_changes_between_members_as_percent_of_their_mean_size": null}, "r²SCAN against HSE06": {"on_each_member's_sign": {"agree": 3, "disagree": 0}, "on_each_pair's_order": {"agree": 0, "disagree": 0, "too_close_to_tell": 3}, "mean_difference": -0.08, "mean_absolute_difference_as_percent_of_the_mean_size": 3.6, "mean_absolute_difference_in_changes_between_members_as_percent_of_their_mean_size": null}, "RPBE against HSE06": {"on_each_member's_sign": {"agree": 3, "disagree": 0}, "on_each_pair's_order": {"agree": 0, "disagree": 0, "too_close_to_tell": 3}, "mean_difference": -0.32, "mean_absolute_difference_as_percent_of_the_mean_size": 14.6, "mean_absolute_difference_in_changes_between_members_as_percent_of_their_mean_size": null}}}]}